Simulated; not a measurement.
{"formula": "Hf2Bi", "space_group": "C2/m", "property": "electric field gradients and quadrupole couplings", "method": {"name": "r²SCAN", "program": "dft", "known_error": "In our tests on 74 crystals, 83 quadrupole couplings of various elements lay typically 10% from the measured ones, and within 25% four times in five, though small ones can be far off."}, "notes": ["The gradients are for atoms at rest. Vzz is the tensor's principal value of largest size. A coupling is the size of eQVzz/h, for the isotope's tabulated quadrupole moment Q (Stone, IAEA, INDC(NDS)-0833, 2021, and for Bi arXiv:2503.19488). A site's number counts its element's sites in the structure's order. The gradients are calculated with harder PAW data than usual, which can change the gradients at elements other than Bi by about a tenth.", "Spin–orbit coupling is left out, which can move the gradients at and beside Hf and Bi. In our tests it moved some heavy elements' by next to nothing, and Bi's in Bi₂Se₃ by over half."], "caution": "Some of these results are doubtful; see the notes after them.", "values": {"sites": {"Hf1": {"Vzz_1e21_V_per_m2": 9.72, "asymmetry": 0.19, "isotope": "177Hf", "quadrupole_coupling_size_MHz": 792, "highest_NQR_line_MHz": 169}, "Hf2": {"Vzz_1e21_V_per_m2": -17.1, "asymmetry": 0.82, "isotope": "177Hf", "quadrupole_coupling_size_MHz": 1394, "highest_NQR_line_MHz": 277}, "Bi": {"Vzz_1e21_V_per_m2": 11.7, "asymmetry": 0.75, "Vzz_axis": "at 75° to its shortest bond (to Hf)", "isotope": "209Bi", "quadrupole_coupling_size_MHz": 119, "highest_NQR_line_MHz": 18.9}}}, "structure": {"cell": {"a": 10.91, "b": 3.846, "c": 7.365, "beta": 114.24}, "sites": [["Hf", "4i", 0.0191, 0, 0.2752], ["Hf", "4i", 0.3495, 0, 0.9485], ["Bi", "4i", 0.3294, 0, 0.3648]], "relaxed_in": "r²SCAN", "starting_structure": "a calculated one from the Materials Project"}, "ground_state": {"method": "r²SCAN", "program": "dft", "energy_above_hull_meV_per_atom": 0, "magnetic_order": "none"}, "notes_on_the_results": {"notes": ["By Löwdin's projections, Bi's p orbital along the axis of Vzz holds 1.17 electrons, and the two across it 1.21 each on average. These counts move charge from anions to cations, so they compare only between sites with like neighbours, and to about 0.03 electron. In our tests an imbalance of under 0.2 electron followed the gradient poorly.", "At Hf1 and Hf2, a coarser mesh of k-points may change the gradient by up to a quarter, or by 0.04 × 10²¹ V/m² where it is small.", "Where the asymmetry is near 1, Vzz's sign and axis say little.", "The remaining notes are on the crystal's structure and ground state.", "Learned potentials relaxed some other structures of this formula and put them higher, and DFT didn't calculate them, so one may still be lower."]}, "run_times": {"this_property": ["r²SCAN single point with electric field gradients, 2 runs (6 atoms, 800 eV cutoff): 47 s (1,470 k-points) and 1.7 min (2,916 k-points) on 16 vCPUs (AMD EPYC).", "r²SCAN single point (6 atoms, 756 k-points): 19 s on 16 vCPUs (AMD EPYC).", "Together these used 45 vCPU-minutes."]}}